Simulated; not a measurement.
{"formula": "TaRhCu2", "space_group": "I-4m2", "property": "relaxed structure and formation energy", "method": {"name": "r²SCAN", "program": "dft", "known_error": "On alloys and other crystals with few anions or none in our tests, it missed measured formation enthalpies by 0.05 eV per atom and volumes by 1.5% on average. Its competing phases and elements may have used any of our builds. Put on one zero, their energies agreed within 0.13 meV per atom in nine of ten, but about one magnetic run in fifty ended in another state."}, "notes": ["A learned potential took the relaxation's first steps, and DFT finished it. No distortion of lower symmetry was looked for, except any that an order of spins or orbitals brings, so the crystal may be unstable against one.", "The values with spin–orbit coupling rest on a further run, with no atom moved. All the others leave it out.", "The hull is built from a list of measured and predicted phases of these elements, in the same method. Most of those were relaxed by a learned potential and then loosely by DFT, which in a few left the potential's cell as it was.", "In our tests the cohesive energies of 22 transition metals missed by 0.4 eV per atom on average, and a compound carries its elements' errors in proportion.", "The states at the Fermi level are averaged over about 0.1 eV.", "A label such as Cu1 counts that element's sites, in the structure's order.", "The formation energy is relative to bcc Ta, fcc Rh and fcc Cu.", "Our list of phases has no other structure of this formula, so none was compared."], "caution": "Some of these results are doubtful; see the notes after them.", "structure": {"cell": {"a": 3.763, "c": 7.657}, "sites": [["Ta", "2a", 0, 0, 0], ["Rh", "2c", 0, 0.5, 0.25], ["Cu", "2b", 0, 0, 0.5], ["Cu", "2d", 0, 0.5, 0.75]], "relaxed_in": "r²SCAN", "before_relaxation": {"source": "a calculated one from the Alexandria database", "space_group": "I-4m2", "cell": {"a": 3.8, "c": 7.747}, "sites": [["Ta", "2a", 0, 0, 0], ["Rh", "2c", 0, 0.5, 0.25], ["Cu", "2b", 0, 0, 0.5], ["Cu", "2d", 0, 0.5, 0.75]]}}, "values": {"formation_energy_eV_per_atom": -0.204, "energy_above_hull_meV_per_atom": 64, "cohesive_energy_eV_per_atom": 5.5, "band_gap_eV": 0.0, "states_at_fermi_level_per_eV_per_atom": 0.51, "unenhanced_sommerfeld_coefficient_mJ_per_K2_per_mol_of_atoms": 1.21, "density_g_per_cm3": 12.59, "volume_Å3_per_atom": 13.55, "magnetic_order": "none", "formation_energy_with_spin_orbit_eV_per_atom": -0.208, "band_gap_with_spin_orbit_eV": 0.0, "states_at_fermi_level_with_spin_orbit_per_eV_per_atom": 0.49, "dimensions_of_bonding": 3, "is_polar": false, "nearest_neighbours_Å": {"Rh–Cu": 2.66, "Ta–Cu": 2.66}, "neighbours": {"Ta": "8 Cu (4 at 2.66 and 4 at 2.68 Å) and 4 Rh at 2.68 Å [cuboctahedron]", "Rh": "8 Cu (4 at 2.66 and 4 at 2.68 Å) and 4 Ta at 2.68 Å [cuboctahedron]", "Cu1": "4 Ta at 2.66 Å, 4 Rh at 2.68 Å and 4 Cu at 2.68 Å [cuboctahedron]", "Cu2": "4 Rh at 2.66 Å, 4 Ta at 2.68 Å and 4 Cu at 2.68 Å [cuboctahedron]"}, "shortest_distances_of_other_pairs_Å": {"Ta–Ta": 3.76, "Rh–Rh": 3.76}, "lowest_mixture_of_other_formulas": [{"formula": "TaRh2Cu", "space_group": "I4/mmm", "share_of_atoms": 0.4, "formation_energy_eV_per_atom": -0.489, "structure_is_from": "Alexandria"}, {"formula": "Cu", "share_of_atoms": 0.4}, {"formula": "Ta3Rh", "space_group": "Pm-3n", "share_of_atoms": 0.2, "formation_energy_eV_per_atom": -0.364, "structure_is_by_analogy": true}], "energy_above_that_mixture_meV_per_atom": 64}, "notes_on_the_results": {"notes": ["In a separate calculation of its elastic constants at 0 K, a strain lowered the structure's energy, so it came out mechanically unstable. These values are for it undistorted.", "No lower state came from starting with parallel or opposed spins."]}, "run_times": {"relaxation_and_ground_state": ["The learned potential PET-MAD, first guess at the structure, which DFT may not use (4 atoms): 13 s on 4 vCPUs (Intel Xeon).", "r²SCAN single point, 8 runs: from 6 s (4 atoms, 600 k-points, light settings) to 31 s (8 atoms, 300 k-points, spin-polarised, light settings) on 4 vCPUs (AMD EPYC), summing to 2.1 min.", "r²SCAN relaxation (4 atoms, 800 k-points, 5 steps): 15 s on 4 vCPUs (AMD EPYC).", "r²SCAN relaxation (4 atoms, 3,888 k-points, 4 steps): 15 s on 16 vCPUs (AMD EPYC).", "r²SCAN single point with band energies (4 atoms, 864 k-points, bands at 336 k-points): 16 s on 4 vCPUs (AMD EPYC).", "r²SCAN single point with density of states (4 atoms, 15×15×15 k-mesh): 21 s on 4 vCPUs (AMD EPYC).", "r²SCAN+SOC single point with density of states (4 atoms, 15×15×15 k-mesh): 19 s on 16 vCPUs (AMD EPYC).", "Together these used 22 vCPU-minutes."]}}